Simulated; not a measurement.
{"formula": "V3MoO6", "space_group": "R3", "property": "lattice thermal conductivity", "of": {"temperature_K": 600}, "method": {"name": "the phonons' Boltzmann equation with three-phonon, four-phonon and isotope scattering but none by spins, and wave-like tunnelling between branches, on forces from r²SCAN+U", "program": "Our DFT code, phono3py 4.13 and FourPhonon 1.3, with our own scripts for the force constants", "known_error": "Our test against measurement left out runs that failed such a check."}, "notes": ["The crystal is taken as perfectly ordered, and any mixing of its elements on one kind of site, as in a solid solution, would usually lower the conductivity, and greatly if their masses differ widely.", "The forces are those of the antiferromagnetic state that was calculated, at 0 K. Heat that the spins carry is left out, and so is their scattering of phonons. That scattering would lower the lattice's part, above all where the spins are disordered. In our test at 300 K, MnF₂, MnO and MnTe, and NiO and Fe₂O₃ with a U, came out at 0.7 to 1.4 times their measured conductivities, but Cr₂O₃ at 3.4 times.", "An element's sites are numbered in the order in which the structure lists them.", "Wavevectors q are in the reciprocal axes of the conventional cell.", "The remaining notes are on the crystal's structure and ground state.", "In r²SCAN+U, our DFT code puts Mo₂O₃, of which our lists have no measured sample, 0.2 eV per Mo below a mixture of Mo and MoO₂, with the metal at its fitted energy. VASP, whose U acts on other orbitals, puts it 0.1 eV above. So the energy of a reaction in which trivalent Mo changes its valence is unsure by a few tenths of an eV per Mo, which can bear on the energy above the hull.", "The gap in r²SCAN+U may be too narrow, but a U on Mo or W can also open a gap in a crystal that is really a metal.", "r²SCAN+U can choose the wrong magnetic order, or give one to a crystal that really has none."], "caution": "Some of these results are doubtful; see the notes after them.", "structure": {"cell": {"a": 5.098, "c": 14.124}, "sites": [["V", "3a", 0, 0, 0], ["V", "3a", 0, 0, 0.1992], ["V", "3a", 0, 0, 0.5005], ["Mo", "3a", 0, 0, 0.6973], ["O", "9b", 0.0048, 0.687, 0.5975], ["O", "9b", 0.0143, 0.3066, 0.1011]], "relaxed_in": "r²SCAN+U (U = 1 eV on V and 2.7 eV on Mo)", "starting_structure": "a calculated one from the Materials Project"}, "values": {"conductivity_W_per_m_K": null}, "ground_state": {"method": "r²SCAN+U", "program": "our DFT code", "energy_above_hull_meV_per_atom": 14, "magnetic_order": "antiferromagnetic"}, "notes_on_the_results": {"notes": ["The conductivity isn't settled, since the fitted force constants miss the cubic forces by 30.0%, where the limit is 25%. That is a failure of the fit, which in a magnet or a metal can come of the electrons changing their state as the atoms move.", "The solution itself came to 5.05 W/(m K), as a mean over directions. That and the figures below may be far off, and count as no values. The force constants were fitted to the forces in 70 randomly displaced supercells, with Born charges found by perturbation theory in our DFT code with PBEsol+U, on the crystal as relaxed in that, with a U of 4.38 eV on Mo and 2.4 eV on V.", "By direction, the solution came to 5.00 W/(m K) in the plane of a and b, and 5.16 along c.", "The heat capacity is 3.63 MJ/(m³ K). In displacements as large as classical thermal motion's, the cubic forces are 23% of the harmonic ones. The strongest bonds set that figure, which says little of a loosely held atom. Over all the modes, most of which carry little heat, the phonons' widths are on average 3.4% of their frequencies. Four-phonon collisions make 5% of the scattering of those that carry the heat.", "Half of the heat is carried by phonons below 90 cm⁻¹, and nine tenths below 237, in a spectrum that reaches 660. Half is carried by free paths of over 15 nm, in modes that hold 0.83% of the heat capacity. Half is carried by phonons that are faster than 3.7 km/s, and half by those that live longer than 3.2 ps. These medians follow whichever modes still carry the heat, so more scattering can raise them.", "By frequency, in steps of 50 cm⁻¹ from zero, the shares of the heat are 15, 40, 24, 7, 6, 3 and 2%, with 4% above 350. By branch, counted from the lowest at each wavevector, the first 6 carry 18, 33, 31, 2, 1 and 1%, and the other 24 together 13%.", "These are the 8 modes with the largest shares of the heat on this mesh of 1,089 wavevectors, each with its number of equivalent wavevectors, its frequency, speed and lifetime, and their joint share: branch 3 at q = (1/11, 0, 0), ×6, 53 cm⁻¹, 7.6 km/s, 18 ps, 8.3%; branch 3 at q = (0, 0, 1/3), ×2, 61 cm⁻¹, 7.6 km/s, 26 ps, 5.2%; branch 2 at q = (1/11, 0, 1/3), ×6, 40 cm⁻¹, 3.9 km/s, 28 ps, 3.4%; branch 2 at q = (1/11, 0, 0), ×6, 29 cm⁻¹, 3.9 km/s, 26 ps, 3.2%; branch 2 at q = (0, 1/11, 1/3), ×6, 41 cm⁻¹, 3.9 km/s, 21 ps, 2.5%; branch 3 at q = (1/11, 0, 1/3), ×6, 77 cm⁻¹, 7.1 km/s, 5.5 ps, 2.2%; branch 3 at q = (1/11, 1/11, 0), ×6, 91 cm⁻¹, 7.3 km/s, 6.0 ps, 2.1%; branch 3 at q = (0, 1/11, 1/3), ×6, 77 cm⁻¹, 7.0 km/s, 4.1 ps, 1.6%. The modes nearest Γ also stand for the longer waves that the mesh misses, so their shares, and those of the lowest frequencies, depend on the mesh.", "It would be 4% higher without four-phonon scattering, the same with one isotope of each element, and the same by relaxation times, which treat every collision as resisting the flow. Tunnelling between modes gives 13% of it, or 0.65 W/(m K), which is left out of the shares of the heat above. Our own correction for the longest sound waves, which phono3py's mesh samples poorly, gives 11% of the conductivity. In grains of 100 nm, whose walls scatter every phonon, it is 3.99 W/(m K), or 79% as much. Of the heat in those grains, tunnelling aside, half is carried below 106 cm⁻¹ and nine tenths below 259, and the lowest three branches carry 76%. Tunnelling isn't calculated again for the mean values without four-phonon scattering, with one isotope of each element and in grains, but is held at 0.65 W/(m K).", "By the fitted force constants, the lowest optical mode at Γ is 206 cm⁻¹, moving the atoms mostly along c, with 64% of its kinetic energy on V (31% on V1 and 23% on V2) and 34% on Mo; and the lowest mode of the waves that double the cell, at q = (0, 0, 3/2), is 107 cm⁻¹, moving the atoms mostly perpendicular to c, with 57% of its kinetic energy on Mo, 22% on V (17% on V3) and 20% on O (12% on O2).", "A separate calculation of its harmonic spectrum, by frozen waves, found no imaginary mode at its own wavevectors."]}, "run_times": {"this_property": ["Drawing of randomly displaced supercells: 2 s on 4 vCPUs (AMD EPYC).", "Our DFT code, r²SCAN+U single point, 31 runs (spin-polarised): from 33 s (60 atoms, 2×2×2 k-mesh) to 4.1 min (100 atoms, 18 k-points) on 16 vCPUs, summing to 58 min.", "Our DFT code, r²SCAN+U single point, 36 runs (spin-polarised): from 82 s (60 atoms, 2×2×2 k-mesh) to 20 min (100 atoms, 2×2×2 k-mesh) on 4 vCPUs, summing to 3.5 h.", "Our DFT code, r²SCAN+U single point, 7 runs (spin-polarised): from 5 s (60 atoms, 16 k-points) to 10 s (100 atoms, 16 k-points) on one H100 GPU, summing to 47 s.", "Our DFT code, PBEsol+U single point, 5 runs (20 atoms, spin-polarised): from 7 s (49 k-points) to 22 s (256 k-points) on 4 vCPUs, summing to 60 s.", "Our DFT code, PBEsol+U single point (20 atoms, 242 k-points, spin-polarised): 9 s on 16 vCPUs (AMD EPYC).", "Our DFT code, PBEsol+U search for the lowest filling of the orbitals, 2 runs (20 atoms, 16 k-points, spin-polarised, light settings): 11 to 64 s each on 4 vCPUs (Intel Xeon).", "Our DFT code, PBEsol+U relaxation (20 atoms, 100 k-points, spin-polarised, 6 steps): 9 s on 16 vCPUs (AMD EPYC).", "Our DFT code, PBEsol+U single point with band energies (20 atoms, 242 k-points, bands at 119 k-points, spin-polarised): 4 s on one H100 GPU.", "Our DFT code, PBEsol+U single point with band energies, 2 runs (20 atoms, 242 k-points, spin-polarised): 28 s (bands at 23 k-points) and 45 s (bands at 26 k-points) on 4 vCPUs (Intel Xeon 6975P-C).", "Our DFT code, PBEsol+U DFPT permittivity and Born charges with their ground state (20 atoms, 108 k-points, 144-point k-mesh for the field's response in a reduced basis, spin-polarised): 7.8 min on 16 vCPUs (Intel Xeon).", "phono3py and FourPhonon, phonon Boltzmann transport with three-phonon scattering and randomly sampled four-phonon processes, after a fit of force constants to given forces (10 atoms, 1,089 three-phonon q-points): 4.5 min on 16 vCPUs (AMD EPYC).", "Together these used 33 vCPU-hours and 51 s of an H100."]}}